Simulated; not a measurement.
{"formula": "Li2MgHgF8", "space_group": "Cmmm", "property": "Bader charges", "method": {"name": "r²SCAN, with Bader's analysis of the density", "program": "our DFT code", "known_error": "In our tests on over 100 crystals, our DFT code's and VASP's mean charges of an element differed by 0.01 e in the median, and by about 0.3 e at most, in perchlorates, where our DFT code's match a calculation with all the electrons."}, "notes": ["Sites are numbered by element in the order of the structure's list, and are given only where an element's atoms differ by 0.05 e or more.", "A Bader charge is not an oxidation state: in a salt it's usually smaller, and in an alloy it also counts how the atoms share the space.", "Our own script averages the atoms' charges, and gives any maximum of the density on a bond between two like atoms of a non-metal or metalloid to those atoms.", "The values leave out spin–orbit coupling.", "The remaining notes are on the crystal's structure and ground state.", "r²SCAN can choose the wrong magnetic order, or give one to a crystal that really has none."], "caution": "The crystal's structure or ground state is in some doubt; see the notes after the results.", "structure": {"cell": {"a": 6.482, "b": 6.695, "c": 6.379}, "sites": [["Li", "4k", 0, 0, 0.2175], ["Mg", "2b", 0.5, 0, 0], ["Hg", "2c", 0.5, 0, 0.5], ["F", "4g", 0.2035, 0, 0], ["F", "4h", 0.1829, 0, 0.5], ["F", "8n", 0, 0.303, 0.2419]], "relaxed_in": "r²SCAN", "starting_structure": "a calculated one from the Alexandria database"}, "values": {"mean_charges_e": {"Li": 0.92, "Mg": 1.79, "Hg": 1.79, "F": -0.68}, "charges_of_unlike_sites_e": {"F1": -0.84, "F2": -0.59, "F3": -0.64}, "mean_basin_volumes_Å3": {"Li": 3.0, "Mg": 4.5, "Hg": 14.2, "F": 14.2}}, "ground_state": {"method": "r²SCAN", "program": "our DFT code", "energy_above_hull_meV_per_atom": 71, "magnetic_order": "antiferromagnetic"}, "notes_on_the_results": {"notes": ["The remaining notes are on the crystal's structure and ground state.", "In r²SCAN, a gap as narrow as this crystal's is often half the real one, or less."]}, "run_times": {"this_property": ["Our DFT code, r²SCAN single point with Bader charges (24 atoms, 140 k-points, spin-polarised): 20 s on 16 vCPUs (AMD EPYC)."]}}